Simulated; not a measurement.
{"series": "exchange with a surface group, as the site's atoms change (reaction: Ge₂H₆(g) + Cl* → GeH₃* + GeH₃Cl(g); crystal: Si; face: (001)-2×1; cover of the other sites: Cl)", "what_changes": "the site's atoms", "about": "These values are gathered from the members' own records, and the series may have further members that aren't given here. A pair of members is compared in the methods that have both. The methods disagree on it if two put it in opposite orders, each by more than any stated margin, and it's otherwise too close to tell if one is within that margin. Signs are counted likewise. A percentage is null where the mean size is within the margin. Agreement between methods doesn't show that they're right.", "quantities": [{"quantity": "the barrier from the lowest earlier minimum on the surface to the saddle, in eV", "methods_and_checks": ["Plane-wave PAW DFT on slabs in the DFT code, with no zero-point terms. A learned potential proposed the structures, r²SCAN+rVV10 converged them, and any other method is a single point on those. This sort of step hasn't been checked against measurements. Where 17 of our saddles' energies from the gas were set against experiments, mostly for small molecules on silicon and metals, r²SCAN+rVV10 was off by 0.38 eV on average (70% of their mean size), and too low in 16. On the same structures the error was 0.30 eV (55%) in rev-vdW-DF2, 0.28 eV (51%) in RPBE. RPBE has no dispersion term, so can put a state that dispersion binds, as it does a large adsorbed molecule, far too high. The methods' agreement is therefore also counted without it."], "members": [{"member": "at a surface Ge atom next to Ge", "note": "Its own record lists a doubt.", "r²SCAN+rVV10": 2.14, "HSE06-D3(BJ)": 2.12, "rev-vdW-DF2": 1.98, "RPBE": 2.91, "ωB97M-V": 2.15}, {"member": "at a surface Ge atom next to Si", "note": "Its own record lists a doubt.", "r²SCAN+rVV10": 2.12, "HSE06-D3(BJ)": 2.1, "rev-vdW-DF2": 1.96, "RPBE": 2.88, "ωB97M-V": 2.13}, {"member": "at a surface Si atom", "note": "Its own record lists a doubt.", "r²SCAN+rVV10": 2.41, "HSE06-D3(BJ)": 2.37, "rev-vdW-DF2": 2.22, "RPBE": 3.15, "ωB97M-V": 2.4}], "agreement": {"margin": 0.03, "all methods but RPBE": {"on_each_member's_sign": {"agree": 3, "disagree": 0}, "on_each_pair's_order": {"agree": 2, "disagree": 0, "too_close_to_tell": 1}}, "all methods": {"on_each_member's_sign": {"agree": 3, "disagree": 0}, "on_each_pair's_order": {"agree": 2, "disagree": 0, "too_close_to_tell": 1}}, "HSE06-D3(BJ) against r²SCAN+rVV10": {"on_each_member's_sign": {"agree": 3, "disagree": 0}, "on_each_pair's_order": {"agree": 2, "disagree": 0, "too_close_to_tell": 1}, "mean_difference": -0.0267, "mean_absolute_difference_as_percent_of_the_mean_size": 1.2, "mean_absolute_difference_in_changes_between_members_as_percent_of_their_mean_size": 6.9}, "rev-vdW-DF2 against r²SCAN+rVV10": {"on_each_member's_sign": {"agree": 3, "disagree": 0}, "on_each_pair's_order": {"agree": 2, "disagree": 0, "too_close_to_tell": 1}, "mean_difference": -0.17, "mean_absolute_difference_as_percent_of_the_mean_size": 7.6, "mean_absolute_difference_in_changes_between_members_as_percent_of_their_mean_size": 10.3}, "ωB97M-V against r²SCAN+rVV10": {"on_each_member's_sign": {"agree": 3, "disagree": 0}, "on_each_pair's_order": {"agree": 2, "disagree": 0, "too_close_to_tell": 1}, "mean_difference": 0.00333, "mean_absolute_difference_as_percent_of_the_mean_size": 0.4, "mean_absolute_difference_in_changes_between_members_as_percent_of_their_mean_size": 6.9}, "RPBE against r²SCAN+rVV10": {"on_each_member's_sign": {"agree": 3, "disagree": 0}, "on_each_pair's_order": {"agree": 2, "disagree": 0, "too_close_to_tell": 1}, "mean_difference": 0.757, "mean_absolute_difference_as_percent_of_the_mean_size": 34.0, "mean_absolute_difference_in_changes_between_members_as_percent_of_their_mean_size": 10.3}}}, {"quantity": "the largest rise on the whole way from the reactants to the products, any desorption included, in eV", "methods_and_checks": ["Plane-wave PAW DFT on slabs in the DFT code, with no zero-point terms. A learned potential proposed the structures, r²SCAN+rVV10 converged them, and any other method is a single point on those. This sort of step hasn't been checked against measurements. Where 17 of our saddles' energies from the gas were set against experiments, mostly for small molecules on silicon and metals, r²SCAN+rVV10 was off by 0.38 eV on average (70% of their mean size), and too low in 16. On the same structures the error was 0.30 eV (55%) in rev-vdW-DF2, 0.28 eV (51%) in RPBE. RPBE has no dispersion term, so can put a state that dispersion binds, as it does a large adsorbed molecule, far too high. The methods' agreement is therefore also counted without it."], "members": [{"member": "at a surface Ge atom next to Ge", "note": "Its own record lists a doubt.", "r²SCAN+rVV10": 2.14, "HSE06-D3(BJ)": 2.12, "rev-vdW-DF2": 1.98, "RPBE": 3.06, "ωB97M-V": 2.15}, {"member": "at a surface Ge atom next to Si", "note": "Its own record lists a doubt.", "r²SCAN+rVV10": 2.12, "HSE06-D3(BJ)": 2.1, "rev-vdW-DF2": 1.96, "RPBE": 3.04, "ωB97M-V": 2.13}, {"member": "at a surface Si atom", "note": "Its own record lists a doubt.", "r²SCAN+rVV10": 2.41, "HSE06-D3(BJ)": 2.37, "rev-vdW-DF2": 2.22, "RPBE": 3.31, "ωB97M-V": 2.4}], "agreement": {"margin": 0.03, "all methods but RPBE": {"on_each_member's_sign": {"agree": 3, "disagree": 0}, "on_each_pair's_order": {"agree": 2, "disagree": 0, "too_close_to_tell": 1}}, "all methods": {"on_each_member's_sign": {"agree": 3, "disagree": 0}, "on_each_pair's_order": {"agree": 2, "disagree": 0, "too_close_to_tell": 1}}, "HSE06-D3(BJ) against r²SCAN+rVV10": {"on_each_member's_sign": {"agree": 3, "disagree": 0}, "on_each_pair's_order": {"agree": 2, "disagree": 0, "too_close_to_tell": 1}, "mean_difference": -0.0267, "mean_absolute_difference_as_percent_of_the_mean_size": 1.2, "mean_absolute_difference_in_changes_between_members_as_percent_of_their_mean_size": 6.9}, "rev-vdW-DF2 against r²SCAN+rVV10": {"on_each_member's_sign": {"agree": 3, "disagree": 0}, "on_each_pair's_order": {"agree": 2, "disagree": 0, "too_close_to_tell": 1}, "mean_difference": -0.17, "mean_absolute_difference_as_percent_of_the_mean_size": 7.6, "mean_absolute_difference_in_changes_between_members_as_percent_of_their_mean_size": 10.3}, "ωB97M-V against r²SCAN+rVV10": {"on_each_member's_sign": {"agree": 3, "disagree": 0}, "on_each_pair's_order": {"agree": 2, "disagree": 0, "too_close_to_tell": 1}, "mean_difference": 0.00333, "mean_absolute_difference_as_percent_of_the_mean_size": 0.4, "mean_absolute_difference_in_changes_between_members_as_percent_of_their_mean_size": 6.9}, "RPBE against r²SCAN+rVV10": {"on_each_member's_sign": {"agree": 3, "disagree": 0}, "on_each_pair's_order": {"agree": 2, "disagree": 0, "too_close_to_tell": 1}, "mean_difference": 0.913, "mean_absolute_difference_as_percent_of_the_mean_size": 41.1, "mean_absolute_difference_in_changes_between_members_as_percent_of_their_mean_size": 6.9}}}, {"quantity": "the saddle's energy from the gas, in eV", "methods_and_checks": ["Plane-wave PAW DFT on slabs in the DFT code, with no zero-point terms. A learned potential proposed the structures, r²SCAN+rVV10 converged them, and any other method is a single point on those. This sort of step hasn't been checked against measurements. Where 17 of our saddles' energies from the gas were set against experiments, mostly for small molecules on silicon and metals, r²SCAN+rVV10 was off by 0.38 eV on average (70% of their mean size), and too low in 16. On the same structures the error was 0.30 eV (55%) in rev-vdW-DF2, 0.28 eV (51%) in RPBE. RPBE has no dispersion term, so can put a state that dispersion binds, as it does a large adsorbed molecule, far too high. The methods' agreement is therefore also counted without it."], "members": [{"member": "at a surface Ge atom next to Ge", "note": "Its own record lists a doubt.", "r²SCAN+rVV10": 1.91, "HSE06-D3(BJ)": 1.81, "rev-vdW-DF2": 1.76, "RPBE": 3.06, "ωB97M-V": 1.87}, {"member": "at a surface Ge atom next to Si", "note": "Its own record lists a doubt.", "r²SCAN+rVV10": 1.9, "HSE06-D3(BJ)": 1.79, "rev-vdW-DF2": 1.74, "RPBE": 3.04, "ωB97M-V": 1.86}, {"member": "at a surface Si atom", "note": "Its own record lists a doubt.", "r²SCAN+rVV10": 2.19, "HSE06-D3(BJ)": 2.06, "rev-vdW-DF2": 2.01, "RPBE": 3.31, "ωB97M-V": 2.13}], "agreement": {"margin": 0.03, "all methods but RPBE": {"on_each_member's_sign": {"agree": 3, "disagree": 0}, "on_each_pair's_order": {"agree": 2, "disagree": 0, "too_close_to_tell": 1}}, "all methods": {"on_each_member's_sign": {"agree": 3, "disagree": 0}, "on_each_pair's_order": {"agree": 2, "disagree": 0, "too_close_to_tell": 1}}, "HSE06-D3(BJ) against r²SCAN+rVV10": {"on_each_member's_sign": {"agree": 3, "disagree": 0}, "on_each_pair's_order": {"agree": 2, "disagree": 0, "too_close_to_tell": 1}, "mean_difference": -0.113, "mean_absolute_difference_as_percent_of_the_mean_size": 5.7, "mean_absolute_difference_in_changes_between_members_as_percent_of_their_mean_size": 10.3}, "rev-vdW-DF2 against r²SCAN+rVV10": {"on_each_member's_sign": {"agree": 3, "disagree": 0}, "on_each_pair's_order": {"agree": 2, "disagree": 0, "too_close_to_tell": 1}, "mean_difference": -0.163, "mean_absolute_difference_as_percent_of_the_mean_size": 8.2, "mean_absolute_difference_in_changes_between_members_as_percent_of_their_mean_size": 10.3}, "ωB97M-V against r²SCAN+rVV10": {"on_each_member's_sign": {"agree": 3, "disagree": 0}, "on_each_pair's_order": {"agree": 2, "disagree": 0, "too_close_to_tell": 1}, "mean_difference": -0.0467, "mean_absolute_difference_as_percent_of_the_mean_size": 2.3, "mean_absolute_difference_in_changes_between_members_as_percent_of_their_mean_size": 6.9}, "RPBE against r²SCAN+rVV10": {"on_each_member's_sign": {"agree": 3, "disagree": 0}, "on_each_pair's_order": {"agree": 2, "disagree": 0, "too_close_to_tell": 1}, "mean_difference": 1.14, "mean_absolute_difference_as_percent_of_the_mean_size": 56.8, "mean_absolute_difference_in_changes_between_members_as_percent_of_their_mean_size": 10.3}}}, {"quantity": "the adsorption energy, in eV", "methods_and_checks": ["Plane-wave PAW DFT on slabs in the DFT code, with no zero-point terms. A learned potential proposed the structures, r²SCAN+rVV10 converged them, and any other method is a single point on those. This sort of step hasn't been checked against measurements. Where 17 of our saddles' energies from the gas were set against experiments, mostly for small molecules on silicon and metals, r²SCAN+rVV10 was off by 0.38 eV on average (70% of their mean size), and too low in 16. On the same structures the error was 0.30 eV (55%) in rev-vdW-DF2, 0.28 eV (51%) in RPBE. RPBE has no dispersion term, so can put a state that dispersion binds, as it does a large adsorbed molecule, far too high. The methods' agreement is therefore also counted without it."], "members": [{"member": "at a surface Ge atom next to Ge", "note": "Its own record lists a doubt.", "r²SCAN+rVV10": -0.23, "HSE06-D3(BJ)": -0.31, "rev-vdW-DF2": -0.22, "RPBE": 0.15, "ωB97M-V": -0.27}, {"member": "at a surface Ge atom next to Si", "note": "Its own record lists a doubt.", "r²SCAN+rVV10": -0.23, "HSE06-D3(BJ)": -0.31, "rev-vdW-DF2": -0.22, "RPBE": 0.15, "ωB97M-V": -0.27}, {"member": "at a surface Si atom", "note": "Its own record lists a doubt.", "r²SCAN+rVV10": -0.22, "HSE06-D3(BJ)": -0.31, "rev-vdW-DF2": -0.21, "RPBE": 0.15, "ωB97M-V": -0.27}], "agreement": {"margin": 0.03, "all methods but RPBE": {"on_each_member's_sign": {"agree": 3, "disagree": 0}, "on_each_pair's_order": {"agree": 0, "disagree": 0, "too_close_to_tell": 3}}, "all methods": {"on_each_member's_sign": {"agree": 0, "disagree": 3}, "on_each_pair's_order": {"agree": 0, "disagree": 0, "too_close_to_tell": 3}}, "HSE06-D3(BJ) against r²SCAN+rVV10": {"on_each_member's_sign": {"agree": 3, "disagree": 0}, "on_each_pair's_order": {"agree": 0, "disagree": 0, "too_close_to_tell": 3}, "mean_difference": -0.0833, "mean_absolute_difference_as_percent_of_the_mean_size": 36.8, "mean_absolute_difference_in_changes_between_members_as_percent_of_their_mean_size": null}, "rev-vdW-DF2 against r²SCAN+rVV10": {"on_each_member's_sign": {"agree": 3, "disagree": 0}, "on_each_pair's_order": {"agree": 0, "disagree": 0, "too_close_to_tell": 3}, "mean_difference": 0.01, "mean_absolute_difference_as_percent_of_the_mean_size": 4.4, "mean_absolute_difference_in_changes_between_members_as_percent_of_their_mean_size": null}, "ωB97M-V against r²SCAN+rVV10": {"on_each_member's_sign": {"agree": 3, "disagree": 0}, "on_each_pair's_order": {"agree": 0, "disagree": 0, "too_close_to_tell": 3}, "mean_difference": -0.0433, "mean_absolute_difference_as_percent_of_the_mean_size": 19.1, "mean_absolute_difference_in_changes_between_members_as_percent_of_their_mean_size": null}, "RPBE against r²SCAN+rVV10": {"on_each_member's_sign": {"agree": 0, "disagree": 3}, "on_each_pair's_order": {"agree": 0, "disagree": 0, "too_close_to_tell": 3}, "mean_difference": 0.377, "mean_absolute_difference_as_percent_of_the_mean_size": 166.2, "mean_absolute_difference_in_changes_between_members_as_percent_of_their_mean_size": null}}}, {"quantity": "the reaction energy, in eV", "methods_and_checks": ["Plane-wave PAW DFT on slabs in the DFT code, with no zero-point terms. A learned potential proposed the structures, r²SCAN+rVV10 converged them, and any other method is a single point on those. This sort of step hasn't been checked against measurements. Where 17 of our saddles' energies from the gas were set against experiments, mostly for small molecules on silicon and metals, r²SCAN+rVV10 was off by 0.38 eV on average (70% of their mean size), and too low in 16. On the same structures the error was 0.30 eV (55%) in rev-vdW-DF2, 0.28 eV (51%) in RPBE. RPBE has no dispersion term, so can put a state that dispersion binds, as it does a large adsorbed molecule, far too high. The methods' agreement is therefore also counted without it."], "members": [{"member": "at a surface Ge atom next to Ge", "note": "Its own record lists a doubt.", "r²SCAN+rVV10": -0.31, "HSE06-D3(BJ)": -0.39, "rev-vdW-DF2": -0.3, "RPBE": -0.13, "ωB97M-V": -0.39}, {"member": "at a surface Ge atom next to Si", "note": "Its own record lists a doubt.", "r²SCAN+rVV10": -0.28, "HSE06-D3(BJ)": -0.37, "rev-vdW-DF2": -0.28, "RPBE": -0.11, "ωB97M-V": -0.37}, {"member": "at a surface Si atom", "note": "Its own record lists a doubt.", "r²SCAN+rVV10": 0.1, "HSE06-D3(BJ)": 0.0, "rev-vdW-DF2": 0.09, "RPBE": 0.25, "ωB97M-V": 0.05}], "agreement": {"margin": 0.03, "all methods but RPBE": {"on_each_member's_sign": {"agree": 2, "disagree": 0, "too_close_to_tell": 1}, "on_each_pair's_order": {"agree": 2, "disagree": 0, "too_close_to_tell": 1}}, "all methods": {"on_each_member's_sign": {"agree": 2, "disagree": 0, "too_close_to_tell": 1}, "on_each_pair's_order": {"agree": 2, "disagree": 0, "too_close_to_tell": 1}}, "HSE06-D3(BJ) against r²SCAN+rVV10": {"on_each_member's_sign": {"agree": 2, "disagree": 0, "too_close_to_tell": 1}, "on_each_pair's_order": {"agree": 2, "disagree": 0, "too_close_to_tell": 1}, "mean_difference": -0.09, "mean_absolute_difference_as_percent_of_the_mean_size": 39.1, "mean_absolute_difference_in_changes_between_members_as_percent_of_their_mean_size": 4.9}, "rev-vdW-DF2 against r²SCAN+rVV10": {"on_each_member's_sign": {"agree": 3, "disagree": 0}, "on_each_pair's_order": {"agree": 2, "disagree": 0, "too_close_to_tell": 1}, "mean_difference": 0.0, "mean_absolute_difference_as_percent_of_the_mean_size": 2.9, "mean_absolute_difference_in_changes_between_members_as_percent_of_their_mean_size": 4.9}, "ωB97M-V against r²SCAN+rVV10": {"on_each_member's_sign": {"agree": 3, "disagree": 0}, "on_each_pair's_order": {"agree": 2, "disagree": 0, "too_close_to_tell": 1}, "mean_difference": -0.0733, "mean_absolute_difference_as_percent_of_the_mean_size": 31.9, "mean_absolute_difference_in_changes_between_members_as_percent_of_their_mean_size": 9.8}, "RPBE against r²SCAN+rVV10": {"on_each_member's_sign": {"agree": 3, "disagree": 0}, "on_each_pair's_order": {"agree": 2, "disagree": 0, "too_close_to_tell": 1}, "mean_difference": 0.167, "mean_absolute_difference_as_percent_of_the_mean_size": 72.5, "mean_absolute_difference_in_changes_between_members_as_percent_of_their_mean_size": 7.3}}}]}